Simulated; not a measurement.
{"formula": "LiAgO2", "space_group": "P4_2/mmc", "property": "orbital make-up of the electronic states", "method": {"name": "r²SCAN, with Löwdin's projections of the states", "program": "our DFT code", "known_error": "In our tests on 61 crystals, our DFT code and VASP agreed within 0.05 eV on a centre and 1 point on a share nine times in ten, but another choice of orbitals often changes a share by 10 to 60% of itself, and typically moves a centre by 0.1 eV, or by 0.3 for an early metal's d and 0.7 for a metal's p."}, "notes": ["Our DFT code projects the states on free atoms' orbitals, made orthogonal by Löwdin's method, and our own script averages over energy, so counts and shares are approximate.", "A shell's centre is the mean energy of the middle 80% of its filled states, over all its element's atoms, and its marks are the means around their 10% and 90% points. Its count includes its share of the bonds, so a formally empty shell has one too.", "What a shell has below the lowest energy that is counted, as in the 2s bands of N, O and F, is left out, so its count can be short.", "Energies are from the valence-band top, and states are counted down to −12 eV. A shell may have gaps between its marks, so its centre is a mean and needn't be a level. Weight in a distant band can pull a mark far out, and the centre too.", "The shares of the highest filled and the lowest empty state are means over any states that are degenerate with them. Those within 0.3 eV can differ, since a flatter band nearby can outweigh that state.", "The rest of the states lies in shells that aren't named, such as most elements' outer s, or in no orbital, as between the atoms. Most metals' empty p shells aren't projected on, so their neighbours' counts and shares take in part of that weight.", "The remaining notes are on the crystal's structure and ground state.", "In our tests on oxides and fluorides of Cu or Ag that is beyond divalent, the gap in r²SCAN was typically 45 to 65% narrower than HSE06's, which may itself be too wide."], "values": {"filled_shells": {"Ag 4d": {"electrons_per_atom": 9.1, "centre_eV": -4.25, "lower_mark_eV": -6.0, "upper_mark_eV": -1.5}, "O 2p": {"electrons_per_atom": 5.0, "centre_eV": -2.33, "lower_mark_eV": -5.5, "upper_mark_eV": -0.7}}, "shares_within_0.3_eV_of_the_valence_band_top_percent": {"O 2p": 80, "Ag 4d": 18, "the rest": 1}, "shares_within_0.3_eV_of_the_conduction_band_bottom_percent": {"O 2p": 55, "Ag 4d": 36, "the rest": 8}, "shares_of_the_highest_filled_state_percent": {"O 2p": 80, "Ag 4d": 19, "the rest": 1}, "shares_of_the_lowest_empty_state_percent": {"O 2p": 52, "Ag 4d": 38, "the rest": 10}}, "structure": {"cell": {"a": 3.073, "c": 9.768}, "sites": [["Li", "2e", 0, 0, 0.25], ["Ag", "2b", 0.5, 0.5, 0], ["O", "4i", 0, 0.5, 0.133]], "relaxed_in": "r²SCAN", "starting_structure": "a calculated one from the Open Quantum Materials Database"}, "ground_state": {"method": "r²SCAN", "program": "our DFT code", "energy_above_hull_meV_per_atom": 0, "magnetic_order": "none"}, "run_times": {"this_property": ["Our DFT code, r²SCAN single point with density of states (8 atoms, 300 k-points, 1,944-point k-mesh for the density of states): 27 s on 4 vCPUs (Intel Xeon)."]}}